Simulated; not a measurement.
{"formula": "CoP4O11", "space_group": "P-1", "property": "orbital make-up of the electronic states", "method": {"name": "r²SCAN+U (U = 2.3 eV on Co), with Löwdin's projections of the states", "program": "our DFT code", "known_error": "In our tests on eleven compounds of Cr to Ni, VASP's U, which acts on other orbitals than our DFT code's, gave the d states 1 to 9 points more of the valence edge, in one made the lowest empty state another band's, and moved the d states' centre up by up to 0.4 eV and the anion's p down by up to 0.6 in the five where those were compared, while another choice of orbitals often changes a share by 10 to 60% of itself."}, "notes": ["Our DFT code projects the states on free atoms' orbitals, made orthogonal by Löwdin's method, and our own script averages over energy, so counts and shares are approximate.", "A shell's centre is the mean energy of the middle 80% of its filled states, over all its element's atoms, and its marks are the means around their 10% and 90% points. Its count includes its share of the bonds, so a formally empty shell has one too.", "Energies are from the valence-band top, and states are counted down to −12 eV. A shell may have gaps between its marks, so its centre is a mean and needn't be a level. Weight in a distant band can pull a mark far out, and the centre too.", "The U lowers the filled states of the shell that it acts on and raises the empty ones, so these figures depend on its size.", "The shares of the highest filled and the lowest empty state are means over any states that are degenerate with them. Those within 0.3 eV can differ, since a flatter band nearby can outweigh that state.", "The rest of the states lies in shells that aren't named, such as most elements' outer s, or in no orbital, as between the atoms. Most metals' empty p shells aren't projected on, so their neighbours' counts and shares take in part of that weight.", "The remaining notes are on the crystal's structure and ground state.", "In our tests on oxides, the gap in r²SCAN with a U missed measured ones by 0.5 eV on average, and was about as often too wide as too narrow.", "r²SCAN+U can choose the wrong magnetic order, or give one to a crystal that really has none."], "caution": "Some of these results are doubtful; see the notes after them.", "values": {"filled_shells": {"Co 3d": {"electrons_per_atom": 7.1, "centre_eV": -2.09, "lower_mark_eV": -5.2, "upper_mark_eV": -0.1}, "P 3p": {"electrons_per_atom": 1.0, "centre_eV": -6.97, "lower_mark_eV": -10.8, "upper_mark_eV": -2.7}, "O 2p": {"electrons_per_atom": 4.8, "centre_eV": -4.32, "lower_mark_eV": -8.3, "upper_mark_eV": -1.9}}, "shares_within_0.3_eV_of_the_valence_band_top_percent": {"Co 3d": 85, "O 2p": 13, "P 3p": 1, "the rest": 1}, "shares_within_0.3_eV_of_the_conduction_band_bottom_percent": {"Co 3d": 95, "O 2p": 2, "P 3p": 1, "the rest": 2}, "shares_of_the_highest_filled_state_percent": {"Co 3d": 82, "O 2p": 16, "P 3p": 1, "the rest": 1}, "shares_of_the_lowest_empty_state_percent": {"Co 3d": 95, "P 3p": 2, "O 2p": 2, "the rest": 2}, "other_spins_edge_below_the_valence_band_top_eV": 0.47, "other_spins_edge_above_the_conduction_band_bottom_eV": 0.82, "top_and_bottom_have_opposite_spins": false}, "structure": {"cell": {"a": 9.145, "b": 9.193, "c": 10.672, "alpha": 109.17, "beta": 108.31, "gamma": 90.44}, "sites": [["Co", "2i", 0.2267, 0.2722, 0.0015], ["Co", "2i", 0.2566, 0.7803, 0.5195], ["P", "2i", 0.0887, 0.4491, 0.2546], ["P", "2i", 0.0953, 0.9038, 0.2589], ["P", "2i", 0.0947, 0.2294, 0.4131], ["P", "2i", 0.2399, 0.5749, 0.8885], ["P", "2i", 0.2608, 0.9162, 0.0555], ["P", "2i", 0.4147, 0.1072, 0.7857], ["P", "2i", 0.4338, 0.2467, 0.5731], ["P", "2i", 0.4437, 0.587, 0.7279], ["O", "2i", 0.0307, 0.7572, 0.5289], ["O", "2i", 0.0564, 0.1931, 0.8061], ["O", "2i", 0.0762, 0.0858, 0.2774], ["O", "2i", 0.0899, 0.5242, 0.7541], ["O", "2i", 0.0793, 0.3347, 0.1162], ["O", "2i", 0.1351, 0.369, 0.3738], ["O", "2i", 0.1808, 0.8607, 0.1427], ["O", "2i", 0.1878, 0.5993, 0.3213], ["O", "2i", 0.1921, 0.0337, -0.001], ["O", "2i", 0.208, 0.9103, 0.395], ["O", "2i", 0.2426, 0.5128, 0.9989], ["O", "2i", 0.2509, 0.2278, 0.5315], ["O", "2i", 0.2613, 0.7591, 0.9351], ["O", "2i", 0.2926, 0.978, 0.6911], ["O", "2i", 0.3161, 0.6389, 0.6342], ["O", "2i", 0.3729, 0.5261, 0.8265], ["O", "2i", 0.3894, 0.2349, 0.9013], ["O", "2i", 0.4068, 0.3152, 0.1865], ["O", "2i", 0.4346, 0.9693, 0.1489], ["O", "2i", 0.4842, 0.4249, 0.6367], ["O", "2i", 0.4868, 0.1861, 0.6983], ["O", "2i", 0.5032, 0.8246, 0.54]], "relaxed_in": "r²SCAN+U (U = 2.3 eV on Co)", "starting_structure": "a calculated one from the Alexandria database"}, "ground_state": {"method": "r²SCAN+U", "program": "our DFT code", "energy_above_hull_meV_per_atom": 0, "magnetic_order": "ferromagnetic", "kind_of_order_is_decided_in_this_method": false}, "notes_on_the_results": {"notes": ["What a shell has below the lowest energy that is counted, as in the 2s bands of N, O and F, is left out, so its count can be short. That limit may run through a band here, so the marks and centres of P 3p may depend on it.", "The remaining notes are on the crystal's structure and ground state.", "The magnetic order is undecided, since the lowest states are too close to rank with confidence.", "The electrons with a U may settle in several states, and this is the lowest that a search found in this cell."]}, "run_times": {"this_property": ["Our DFT code, r²SCAN+U single point with density of states (64 atoms, 3×3×3 k-mesh, 294-point k-mesh for the density of states, spin-polarised): 28 min on 16 vCPUs (Intel Xeon)."]}}